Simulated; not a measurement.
{"formula": "NaFe(SO4)F·2H2O", "space_group": "P2_1/m", "property": "electronic permittivity and Born charges", "method": {"name": "HSE06 perturbation theory, with the ions held, on the structure from r²SCAN+U (U = 2.5 eV on Fe), in its magnetic order", "program": "dft", "known_error": "In our tests of HSE06 on 15 magnetic insulators, beside four in which it gave no value or didn't finish, the electronic permittivity was typically 6% from the measured one, and no crystal's mean error was much over 10%, except in two compounds of Eu, whose values were 20 and 51% too high, but no tested crystal was molecular or hydrogen-bonded."}, "notes": ["The indices and the reflectance, at normal incidence, hold well below the gap and above the vibrations, and the polarisability is by Clausius and Mossotti's relation. A single permittivity is a mean over directions, and the single index and the reflectance follow from the mean electronic permittivity. The principal indices are listed lowest first, and the birefringence is their spread.", "Tensors have x along a and y in the plane of a and b, and a Born tensor is that of the atom at its site's listed position, with a row for each direction of the field. An element's sites are numbered in the structure's order.", "The structure's stability wasn't tested in HSE06.", "The remaining notes are on the crystal's structure and ground state.", "In our tests on oxides, the gap in r²SCAN with a U missed measured ones by 0.5 eV on average, and was about as often too wide as too narrow.", "r²SCAN+U can choose the wrong magnetic order, or give one to a crystal that really has none."], "structure": {"cell": {"a": 5.739, "b": 7.355, "c": 7.246, "beta": 113.65}, "sites": [["Na", "2e", 0.3718, 0.25, 0.7986], ["Fe", "2a", 0, 0, 0], ["H", "4f", 0.3037, 0.5913, 0.3807], ["H", "4f", 0.4311, 0.0685, 0.3113], ["S", "2e", 0.8442, 0.25, 0.3039], ["O", "2e", 0.1061, 0.25, 0.4527], ["O", "2e", 0.6621, 0.25, 0.4071], ["O", "4f", 0.2143, 0.5859, 0.8274], ["O", "4f", 0.3399, 0.5469, 0.2681], ["F", "2e", 0.1197, 0.25, 0.9704]], "relaxed_in": "r²SCAN+U (U = 2.5 eV on Fe)", "starting_structure": "a calculated one from the Materials Project"}, "values": {"electronic_permittivity": 2.32, "refractive_index": 1.52, "principal_refractive_indices": [1.503, 1.528, 1.542], "birefringence": 0.039, "reflectance_below_the_gap": 0.043, "electronic_polarisability_Å3_per_formula_unit": 10.2, "electronic_permittivity_tensor": [[2.31, 0, -0.06], [0, 2.33, 0], [-0.06, 0, 2.32]], "born_charges_e": [{"site": "Na", "mean": 1.17, "tensor": [[1.16, 0, 0.05], [0, 1.17, 0], [0.04, 0, 1.17]]}, {"site": "Fe", "mean": 2.23, "tensor": [[2.01, -0.06, -0.06], [-0.07, 2.47, 0.2], [-0.17, 0.06, 2.2]]}, {"site": "H1", "mean": 0.57, "tensor": [[0.45, -0.13, -0.21], [-0.11, 0.57, 0.29], [-0.18, 0.35, 0.7]]}, {"site": "H2", "mean": 0.6, "tensor": [[0.74, 0.41, 0.17], [0.3, 0.74, 0.11], [0.12, 0.07, 0.33]]}, {"site": "S", "mean": 3.45, "tensor": [[3.56, 0, -0.5], [0, 3.38, 0], [-0.18, 0, 3.41]]}, {"site": "O1", "mean": -1.3, "tensor": [[-1.5, 0, -0.47], [0, -0.93, 0], [-0.51, 0, -1.48]]}, {"site": "O2", "mean": -1.72, "tensor": [[-2.3, 0, 0.66], [0, -1.36, 0], [0.63, 0, -1.51]]}, {"site": "O3", "mean": -1.46, "tensor": [[-1.16, -0.24, 0.33], [-0.19, -1.77, 0.69], [0.27, 0.6, -1.43]]}, {"site": "O4", "mean": -1.06, "tensor": [[-1.05, 0.23, -0.16], [0.17, -1.03, -0.13], [-0.14, -0.18, -1.09]]}, {"site": "F", "mean": -1.14, "tensor": [[-0.9, 0, 0.05], [0, -1.74, 0], [0.07, 0, -0.8]]}]}, "ground_state": {"method": "r²SCAN+U", "program": "dft", "energy_above_hull_meV_per_atom": 0, "magnetic_order": "antiferromagnetic"}, "run_times": {"this_property": ["HSE06 single point (28 atoms, 12 k-points, spin-polarised): 3.9 min on 16 vCPUs (AMD EPYC).", "HSE06 DFPT permittivity and Born charges with their ground state (28 atoms, 12 k-points, further k-points of its own for the field's response, spin-polarised): 5.5 min on 16 vCPUs (AMD EPYC).", "Together these used 2.5 vCPU-hours."]}}